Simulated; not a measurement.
{"formula": "MnCo2PtN", "space_group": "P4/mmm", "property": "magnetic moments under pressure", "method": {"name": "r²SCAN, from cells of slightly less and more volume with the shape and atoms relaxed, at 0 K", "program": "dft", "known_error": "In our tests of r²SCAN on three strongly magnetic metals, the net moment's fall with pressure was within 12% of the measured one in two of them, but three times too small in YFe₂, and in 29 crystals whose d ln m/d ln V was 1 or more, another meta-GGA found no magnetic order in half, and typically differed by a factor of two in the rest."}, "notes": ["The values leave out spin–orbit coupling.", "The remaining notes are on the crystal's structure and ground state.", "r²SCAN can give a metal moments that are too large, or that the real one lacks, and can choose the wrong order."], "values": {"log_moment_slope_with_log_volume": 0.49, "hydrostatic_bulk_modulus_GPa": 213}, "structure": {"cell": {"a": 3.777, "c": 3.978}, "sites": [["Mn", "1a", 0, 0, 0], ["Co", "2e", 0, 0.5, 0.5], ["Pt", "1c", 0.5, 0.5, 0], ["N", "1b", 0, 0, 0.5]], "relaxed_in": "r²SCAN", "starting_structure": "a calculated one from the Alexandria database"}, "ground_state": {"method": "r²SCAN", "program": "dft", "energy_above_hull_meV_per_atom": 40, "magnetic_order": "ferromagnetic"}, "notes_on_the_results": {"notes": ["With 2% less and more volume (steps of 0.02 in ln V), and the shape and atoms relaxed, in the same magnetic order, the pressure changes by +4.56 and −3.95 GPa, which is a bulk modulus of 213 GPa. Each 1% of volume changes a by 0.29% and c by 0.43%.", "The integral of the spin density's size, which is 1.58 μB per atom, changes by −0.78% when squeezed and by +1.20% when stretched, so d ln m/d ln V is 0.49. The net moment changes by −0.039 and +0.073 μB per formula unit."]}, "run_times": {"this_property": ["r²SCAN relaxation in a fixed cell, 5 runs (5 atoms, 1,458 k-points, spin-polarised, 1 step): 5 to 10 s each on 16 vCPUs, summing to 36 s."]}}